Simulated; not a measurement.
{"formula": "Sr2InNbO6", "space_group": "P2_1/c", "property": "point defect", "of": {"defect": "Nb vacancy"}, "method": {"name": "r²SCAN supercell at one k-point, searched from several starting structures in PBEsol, relaxed in VASP, given its energies by single points in our DFT code, corrected for its size, and set against HSE06's band edges", "program": "VASP 6.6.1 for the supercells' structures, with our DFT code for their energies, our DFT code for the band edges and the permittivity, our DFT code for the search for higher spins, and pydefect 0.10.1 for the correction", "known_error": "This sort of defect wasn't checked systematically, but donors' levels deeper than 0.1 eV were 0.4 eV from measured ones on average, and anion vacancies' 0.6 eV, and localised holes were up to 0.8 eV too deep; formation energies were 0.5 eV off for Schottky and Frenkel pairs, nearly all in halides, and a like calculation of neutral oxygen vacancies was 0.8 eV off. All those tests but the oxygen vacancies' had VASP's energies for the supercells, and not our DFT code's. For those energies the cells weren't relaxed again in our DFT code, which would usually change the energies only slightly. A capture's relaxation and emission peak are more sensitive to that."}, "notes": ["Charges from +3 to −5 were calculated, in a supercell of 80 atoms whose images lie 11.5 Å apart. There, at one mean-value k-point, away from Γ, VASP relaxed 82 defect structures with PBEsol, and then, with r²SCAN, the best at each charge that the defect held. A relaxation stops, often at its first step in the second functional, once it is predicted to gain under 4 meV more in the first or 8 meV in the second, and that gain is counted. One that runs out of steps may have up to 50 meV left. The size correction (after Kumagai and Oba) uses a static permittivity of 23 to 26 by axis.", "The remaining notes are on the crystal's structure and ground state.", "In a wide-gap oxide of Ti, V, Nb, Ta, Mo or W, the gap in r²SCAN is typically 0 to 15% below the measured edge of absorption, by our tests."], "caution": "Some of these results are doubtful; see the notes after them.", "values": {"host_band_gap_eV": 5.28, "stable_charges": null, "transition_levels": [{"charges": "+3/+2", "above_valence_band_eV": null, "below_conduction_band_eV": null}, {"charges": "+2/+1", "above_valence_band_eV": null, "below_conduction_band_eV": null}, {"charges": "+1/-1", "above_valence_band_eV": null, "below_conduction_band_eV": null}, {"charges": "-1/-4", "above_valence_band_eV": null, "below_conduction_band_eV": null}, {"charges": "-4/-5", "above_valence_band_eV": null, "below_conduction_band_eV": null}], "formation_energy_with_fermi_level_at_valence_band_top_eV": {"+3": null, "+2": 3.48, "+1": null, "0": 7.11, "-1": 8.85, "-2": null, "-3": null, "-4": null, "-5": null}, "formation_energy_with_fermi_level_in_mid_gap_eV": null, "growth_for_these_energies": {"favours_the_defect": "most", "chemical_potentials_from_elements_at_0_K_eV": {"Nb": -9.47}, "in_equilibrium_with": ["O₂ gas at 1000 K and 1 bar", "solid SrIn₂O₄ from the Materials Project", "solid SrO from the Materials Project"]}, "opposite_growth": {"chemical_potentials_from_elements_at_0_K_eV": {"Nb": -3.13}, "in_equilibrium_with": ["elemental In", "solid Sr₅Nb₄O₁₅ from the Materials Project"], "adds_to_formation_energy_eV": 6.34}, "unpaired_electrons": {"+3": 2, "+2": 1, "+1": 0, "-1": 0, "-4": null, "-5": null}}, "structure": {"cell": {"a": 5.734, "b": 5.769, "c": 9.947, "beta": 125.29}, "sites": [["Sr", "4e", 0.2435, 0.0303, 0.7496], ["In", "2a", 0, 0, 0], ["Nb", "2d", 0.5, 0, 0.5], ["O", "4e", 0.1909, 0.206, 0.4646], ["O", "4e", 0.2579, 0.7257, 0.4623], ["O", "4e", 0.33, 0.0162, 0.2605]], "relaxed_in": "r²SCAN", "starting_structure": "a measured one from the Crystallography Open Database"}, "ground_state": {"method": "r²SCAN", "program": "our DFT code", "energy_above_hull_meV_per_atom": 0, "magnetic_order": "none"}, "notes_on_the_results": {"notes": ["Aligned by the mean electrostatic potential, HSE06's valence-band top lies 0.75 eV below r²SCAN's, and its conduction-band bottom 0.35 eV above r²SCAN's, whose gap is 4.18 eV with the supercell's settings. Unless it is said below, a deep level stays put while those edges move, so its depth changes by that edge's shift.", "The formation energies and levels are from single points in our DFT code with r²SCAN, at the same k-point, on the structures that VASP relaxed: the perfect cell's and the defect's at charges of +3, +2, +1, 0, −1, −2, −3, −4 and −5, and also as the trapped hole distorts it. The elements' energies are our DFT code's too, as the chemical potentials are. The structures, the spins, the orbitals that decide which states count and the relaxation that follows a capture are VASP's. So are r²SCAN's own gap and band edges above, and the energy by which the perfect crystal traps a carrier, which therefore compares only roughly with the energies here.", "At the level (−4/−5) the hole is localised on a single O (one with 1 In and 4 Sr neighbours). Its energy is taken from the orbital that it empties, in the distorted cell with that orbital filled, since r²SCAN would spread it out, and moves with the valence-band top from r²SCAN to HSE06.", "At a charge of −5, its 6 nearest O (at first 1.99 Å away) move about 0.2 Å outwards. At a charge of −1, one O atom nearby moves 1.7 Å, and then has 2 O at 1.45 to 1.49 Å. At a charge of +2, with one unpaired electron and 82% of the atoms' spin on two O, one O atom nearby moves 1.7 Å, and then has 2 O at 1.47 Å, while one other O atom moves 1.5 Å, and 5 atoms have between them formed 3 O–O bonds of 1.42 to 1.48 Å. At a charge of +3, with two unpaired electrons and 55% of the atoms' spin on two O, one O atom nearby moves 1.5 Å, and then has 2 O at 1.38 to 1.43 Å, while one other O atom moves 1.4 Å, and 5 atoms have between them formed 3 O–O bonds of 1.31 to 1.43 Å. At a charge of −4 the defect has the localised hole. 72% of its orbital is on one O. The O's bond to In, of 2.02 Å, lengthens by 0.09 Å, and its 4 bonds to Sr, of 2.40 to 2.84 Å, lengthen by between 0.00 and 0.42 Å. The O moves 0.21 Å relative to those neighbours.", "At a charge of −3 it or the atoms near it can rearrange, but the best such structure that was found seems to miss being stable by 0.18 eV (which isn't settled) where it comes nearest: its 6 nearest O (at first 1.99 Å away) move by up to 0.3 Å outwards and 0.2 Å inwards, and two O have formed a bond of 1.53 Å.", "Where a closed shell's last filled and first empty orbitals lay close in energy and were at least partly localised, our DFT code relaxed it in r²SCAN both without spin and as a triplet. For the charge of +3, where they lay 0.40 eV apart, the triplet was then relaxed in VASP too, and there it lies 0.26 eV lower than the closed shell, and so takes its place. No state with opposed spins and no net moment was sought.", "At a charge of −3 or above, the vacancy's holes can bond the anions around it in many ways. So further starting structures brought those anions together, or moved one towards the empty site. The most promising new structures, if any, were also relaxed in r²SCAN, and count where it finds them clearly lower. A still lower one isn't ruled out. At a charge of −5 the correction for the cell's size is 3.3 eV. It takes the charge as a point, and hasn't been tested here at so high a charge, so what rests on that state is less sure than usual.", "This method gives each carrier all of its band edge's move from r²SCAN to HSE06, or none of it, though a carrier may really take a part. Carriers that several atoms near the defect share are given none, which may leave the calculated state too low at a charge of +3, 0 and −2. So the energy at a charge of +3 turns on that, and isn't settled. That leaves the list of stable charges and the level (+3/+2) unsettled.", "The closed shell at a charge of +1 came out unstable beside a stable open one, from whose structure it wasn't started. So a lower form or spin of it may have been missed, and its energy and levels aren't settled. By this method a hole also traps itself in the perfect crystal, by 0.59 eV, so no more than the rest of its depth binds it to the defect.", "These numbers aren't settled, and are only for information. The charges that came out stable are +3, +2, −1, −4 and −5. With the Fermi level at the valence-band top, the formation energy came out at 2.16 eV at a charge of +3 and 5.53 eV at +1. Counted from the valence-band top, the runs put the level (+3/+2) at 1.32 eV and the level (+2/−1) at 1.79 eV.", "O₂ is taken as no richer than at 1000 K and 1 bar, and all else is at 0 K. With the Fermi level near enough to the conduction-band bottom its energy is below zero, so it would form until it had pushed the Fermi level back.", "The size correction reaches 3.3 eV, so the energy at a charge of −5 is less sure. Its structure at a charge of +1 isn't described here, and may differ by bonds that are broken or made. Each charge's spin was chosen at a k-point that splits degenerate levels, and in PBEsol unless another came close there or a triplet was run as above, so a higher one may be the true one. Only the nearest neighbours are listed, so longer bonds may be left out. In such a compound of Nb, HSE06's gap may be too wide as well as too narrow, and the levels' depths err with it. The edges' error also passes into the formation energies of charged states, and of those with a shallow or localised carrier.", "Separate calculations, on this crystal or similar ones, suggest that, at a charge of −2, −3, −4 or −5, the vacancy may have a lower structure than this search found, in which an atom of another element has left its own site for the empty one. So the values that this is estimated to change most aren't given, and others may be off by some tenths of an eV. The other values and notes are for the structures that were found, which may persist behind a barrier that wasn't calculated.", "The remaining notes are on the crystal's structure and ground state.", "Learned potentials relaxed some other structures of this formula and put them higher, and DFT didn't calculate them, so one may still be lower."]}, "run_times": {"this_property": ["Our DFT code, r²SCAN single point, 12 runs: from 15 s (20 atoms, 36 k-points) to 2.9 min (79 atoms, 1 k-point, spin-polarised) on 4 vCPUs, summing to 15 min.", "Our DFT code, HSE06 single point with band energies (20 atoms, 24 k-points, bands at 5 k-points): 77 s on 16 vCPUs (AMD EPYC).", "Our DFT code, r²SCAN single point with band energies, 2 runs (20 atoms, 64 k-points): 15 s (bands at 4 k-points) and 22 s (bands at 14 k-points) on 4 vCPUs.", "Our DFT code, r²SCAN DFPT Γ-point phonons, permittivity and Born charges with their ground state (20 atoms, 36 k-points, further k-points of its own for the field's response): 1.8 min on 16 vCPUs (Intel Xeon).", "pydefect, finite-size charge corrections, 106 runs: 2 to 4 s each on 4 vCPUs, summing to 4.2 min.", "Our DFT code, r²SCAN relaxation of a supercell's atoms, to compare its spins, 2 runs (79 atoms, 1 k-point): 76 s (5 steps) and 4.0 min (spin-polarised, 6 steps) on 4 vCPUs (Intel Xeon).", "Its runs, timed or not, include those on the perfect crystal, and any on an element, but not those behind its hull of competing phases."]}}